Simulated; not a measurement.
{"formula": "Ba2PdTiO6", "space_group": "Fm-3m", "property": "spin–orbit splittings at the band edges", "method": {"name": "r²SCAN with spin–orbit coupling", "program": "dft", "known_error": "In our tests on 11 semiconductors with no atom heavier than tellurium, r²SCAN's split-off energies were typically 5% under the measured ones (in Carrier and Wei, arXiv:cond-mat/0403409), while its gaps are usually too narrow, and its spin splittings have had only one test against measurement (Sakano et al., arXiv:1205.3005)."}, "notes": ["The bands, and so the gap, were made self-consistent with spin–orbit coupling, with no atom moved.", "The crystal has an inversion, which with time reversal keeps every level twofold, so no band's spins are split."], "caution": "The crystal's structure or ground state is in some doubt; see the notes after the results.", "values": {"r²SCAN_gap_without_the_coupling_eV": 0.87, "r²SCAN_gap_with_the_coupling_eV": 0.83, "valence_top_at": "X", "conduction_bottom_at": "Γ", "valence_spin_splitting_meV": 0, "valence_spin_splitting_coefficient_α_eV_Å": 0, "conduction_spin_splitting_meV": 0, "conduction_spin_splitting_coefficient_α_eV_Å": 0}, "structure": {"cell": {"a": 8.004}, "sites": [["Ba", "8c", 0.25, 0.25, 0.25], ["Pd", "4a", 0, 0, 0], ["Ti", "4b", 0.5, 0.5, 0.5], ["O", "24e", 0.2534, 0, 0]], "relaxed_in": "r²SCAN", "starting_structure": "a calculated one from the Alexandria database"}, "ground_state": {"method": "r²SCAN", "program": "dft", "energy_above_hull_meV_per_atom": 41, "magnetic_order": "none"}, "notes_on_the_results": {"notes": ["Without the coupling, neither edge is a threefold level that lies clear of the other bands, so no split-off energy is given.", "The remaining notes are on the crystal's structure and ground state.", "In our tests on compounds of Rh, Ir, Pd, Pt or Au with oxygen or a halogen, so narrow a gap in r²SCAN was typically 45 to 65% narrower than HSE06's, which may itself be too wide."]}, "run_times": {"this_property": ["r²SCAN+SOC single point with band energies (10 atoms, 5×5×5 k-mesh, with a search for the band edges over many further k-points): 7 s on 16 vCPUs (AMD EPYC)."]}}